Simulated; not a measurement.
{"formula": "MnPS4", "space_group": "P-1", "property": "relaxed structure and formation energy", "method": {"name": "r²SCAN+rVV10", "program": "dft", "known_error": "On layered crystals in our tests, it missed measured formation enthalpies by 0.08 eV per atom and volumes by 1.9% on average. Its competing phases and elements may have used one too. Put on one zero, their energies agreed within 0.13 meV per atom in nine of ten, but about one magnetic run in fifty ended in another state."}, "notes": ["The hull is built from a list of measured and predicted phases of these elements, in the same method. Most of those were relaxed by a learned potential and then loosely by DFT, which in a few left the potential's cell as it was.", "In our tests the cohesive energies of 22 transition metals missed by 0.4 eV per atom on average, and a compound carries its elements' errors in proportion.", "A label such as S1 counts that element's sites, in the structure's order.", "Its gap is called direct or indirect in the zone of the magnetic cell, which is twice as large as the crystal's primitive cell and folds its bands.", "Without a U, the gap in r²SCAN+rVV10 of a compound with moments on an open d shell can be several times too narrow.", "r²SCAN+rVV10 can choose the wrong magnetic order, or give one to a crystal that really has none."], "caution": "Some of these results are doubtful; see the notes after them.", "structure": {"cell": {"a": 6.412, "b": 6.075, "c": 6.863, "alpha": 90.13, "beta": 109.63, "gamma": 91.06}, "sites": [["Mn", "2i", 0.2479, 0.0144, 0.2405], ["P", "2i", 0.208, 0.8374, 0.7992], ["S", "2i", 0.0897, 0.3182, 0.3389], ["S", "2i", 0.1088, 0.1499, 0.8381], ["S", "2i", 0.3721, 0.7208, 0.0877], ["S", "2i", 0.4008, 0.7969, 0.6147]], "relaxed_in": "r²SCAN+rVV10", "before_relaxation": {"source": "a calculated one from the Open Quantum Materials Database", "space_group": "P-1", "cell": {"a": 6.353, "b": 6.517, "c": 7.004, "alpha": 91.03, "beta": 107, "gamma": 90.35}, "sites": [["Mn", "2i", 0.2403, 0.0697, 0.1963], ["P", "2i", 0.2222, 0.819, 0.8138], ["S", "2i", 0.0642, 0.3493, 0.2887], ["S", "2i", 0.0915, 0.111, 0.8127], ["S", "2i", 0.3854, 0.7674, 0.1086], ["S", "2i", 0.422, 0.7652, 0.6366]]}}, "values": {"formation_energy_eV_per_atom": -0.548, "energy_above_hull_meV_per_atom": 11, "cohesive_energy_eV_per_atom": 3.77, "band_gap_eV": 0.52, "gap_is_direct": false, "least_direct_gap_eV": 0.69, "density_g_per_cm3": 2.82, "volume_Å3_per_atom": 20.98, "magnetic_order": "antiferromagnetic", "kind_of_order_is_decided_in_this_method": true, "net_moment_μB_per_formula_unit": 0.0, "dimensions_of_bonding": 2, "is_polar": false, "nearest_neighbours_Å": {"P–S": 2.04, "Mn–S": 2.33}, "neighbours": {"Mn": "6 S (4 at 2.33 to 2.40 and 2 at 2.74 to 2.77 Å) [MnS₆ octahedron, uneven bonds, angles 80 to 103°]", "P": "4 S (2 at 2.04 and 2 at 2.06 Å)", "S1": "1 P at 2.04 Å and 1 Mn at 2.33 Å (P–S–Mn 87°)", "S2": "1 P at 2.06 Å and 2 Mn at 2.37 and 2.74 Å", "S3": "1 P at 2.04 Å and 1 Mn at 2.35 Å (P–S–Mn 91°)", "S4": "1 P at 2.06 Å and 2 Mn at 2.40 and 2.77 Å"}, "shortest_distances_of_other_pairs_Å": {"Mn–P": 3.0, "Mn–Mn": 3.74}, "lowest_mixture_of_other_formulas": [{"formula": "MnPS3", "space_group": "C2/m", "share_of_atoms": 0.833, "formation_energy_eV_per_atom": -0.671, "structure_is_from": "the Materials Project"}, {"formula": "S", "share_of_atoms": 0.167}], "energy_above_that_mixture_meV_per_atom": 11}, "notes_on_the_results": {"notes": ["DFT reaches this structure both by itself and after a learned potential has taken the relaxation's first steps. No distortion of lower symmetry was looked for, except any that an order of spins or orbitals brings, so the crystal may be unstable against one.", "The crystal's relaxation moved far from the starting structure.", "Through its 6 S, Mn shares edges with 2 Mn and 2 P, and corners with 2 P. Through its 4 S, P shares edges with 2 Mn, and corners with 2 Mn.", "The strongest bonds, judged by their lengths, form layers, and the shortest contact between those is S–S at 3.56 Å.", "The formation energy is relative to antiferromagnetic δ-Mn (lower in r²SCAN+rVV10 than its usual form), black P (measured enthalpies usually start from red P or else from white P, which lies higher) and orthorhombic S₈.", "Another structure of this formula, one built by analogy in space group C2/m, lies 7 meV per atom above the crystal."]}, "run_times": {"relaxation_and_ground_state": ["The learned potential PET-OMat, first guess at the structure, which DFT may not use (12 atoms): 16 s on 4 vCPUs (AMD EPYC).", "r²SCAN+rVV10 single point, 33 runs (spin-polarised): from 7 s (24 atoms, 40 k-points, light settings) to 20 s (12 atoms, 192 k-points) on 16 vCPUs (AMD EPYC), summing to 7.0 min.", "r²SCAN+rVV10 relaxation, 8 runs (spin-polarised): from 8 s (12 atoms, 36 k-points, 2 steps) to 39 s (24 atoms, 40 k-points, 10 steps) on 16 vCPUs (AMD EPYC), summing to 2.9 min.", "r²SCAN+rVV10 single point with band energies, 3 runs (24 atoms, 80 k-points, spin-polarised): from 23 s (bands at 15 k-points) to 78 s (bands at 176 k-points) on 16 vCPUs (AMD EPYC), summing to 2.4 min.", "Together these used 3.3 vCPU-hours."]}}